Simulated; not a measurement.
{"formula": "AgSbH2Cl8", "space_group": "C2/m", "property": "band gap", "method": {"name": "HSE06, without phonons or spin–orbit coupling, but for the values that name the coupling", "program": "dft", "known_error": "In our tests on 80 compounds of Cu or Ag, HSE06 missed the measured gap by 0.35 eV on average, and was usually too narrow."}, "notes": ["The change that spin–orbit coupling makes to the gap is from HSE06 made self-consistent with it."], "values": {"band_gap_eV": 2.29, "gap_type": "direct", "valence_top_at": "Γ", "conduction_bottom_at": "Γ", "least_direct_gap_eV": 2.29, "band_gap_with_spin_orbit_eV": 2.28, "least_direct_gap_with_spin_orbit_eV": 2.28}, "structure": {"cell": {"a": 9.925, "b": 7.464, "c": 7.568, "beta": 91.3}, "sites": [["Ag", "2a", 0, 0, 0], ["Sb", "2c", 0, 0, 0.5], ["H", "4i", 0.2792, 0, 0.8172], ["Cl", "4i", 0.2395, 0, 0.5062], ["Cl", "4i", 0.285, 0, 0.9888], ["Cl", "8j", 0.0011, 0.2291, 0.7239]], "relaxed_in": "r²SCAN+rVV10", "starting_structure": "a calculated one from the Alexandria database"}, "ground_state": {"method": "r²SCAN+rVV10", "program": "dft", "energy_above_hull_meV_per_atom": 7, "band_gap_eV": 1.26, "band_gap_with_spin_orbit_eV": 1.24, "magnetic_order": "none"}, "notes_on_the_results": {"notes": ["The remaining notes are on the crystal's structure and ground state.", "The crystal's relaxation began in space group P-1 with 12 atoms in the primitive cell, and ended within 0.03 Å of the higher symmetry of space group C2/m."]}, "run_times": {"this_property": ["HSE06 single point with band energies (12 atoms, 60 k-points, bands at 9 k-points): 20 s on 16 vCPUs (AMD EPYC).", "HSE06 single point (12 atoms, 18 k-points): 11 s on 16 vCPUs (AMD EPYC).", "HSE06+SOC single point (12 atoms, 18 k-points): 36 s on 16 vCPUs (AMD EPYC).", "Together these used 18 vCPU-minutes."]}}